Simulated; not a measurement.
{"property": "core-level binding energies and their shifts (XPS)", "surface": "α-cristobalite SiO₂(101) with 4.9 single silanols per nm²", "species": "What this step leaves on the surface.", "step": "Oxidant's insertion, on α-cristobalite SiO₂(101) with 4.9 single silanols per nm²: first AlMe₃ monomer binds at O–H and loses Me as CH₄; and in this step O₃ enters a C–H bond of the grafted group's Me", "equation": "O–AlMe₂* + O₃ → O–AlMe(CH₂–OOOH)*", "notation": "A star marks what is bound to the surface. The atoms before a grafted atom count the surface's hydrogens that its ligands have taken, and it may be bonded to more. Me is methyl.", "molecules": ["AlMe₃, trimethylaluminium (TMA)", "O₃, ozone"], "structure_from": "r²SCAN+rVV10 in our DFT code relaxed it, after a search with a learned potential. In that functional the step's energy is -2.38 eV, where a negative one is downhill. That doesn't show that the step occurs, and the product may have lower forms.", "series": ["Core levels after a step on several surfaces: first AlMe₃ monomer binds at X–H and loses Me as CH₄; and in this step O₃ enters a C–H bond of the grafted group's Me, changing the surface", "Core levels after a step on α-cristobalite SiO₂(101) with 4.9 single silanols per nm²: first MMe₃ binds at O–H and loses Me as CH₄; and in this step O₃ enters a C–H bond of the grafted group's Me, changing the central atom M", "Core levels after a step on α-cristobalite SiO₂(101) with 4.9 single silanols per nm²: first AlL₃ binds at O–H and loses L as HL; and in this step O₃ enters a C–H bond of the grafted group's L, changing the ligand L", "Core levels after a step on α-cristobalite SiO₂(101) with 4.9 single silanols per nm²: first a precursor of Al binds at O–H and loses Me as CH₄; and in this step O₃ enters a C–H bond of the grafted group's Me, changing the rest of the precursor"], "slab": "The slab was cut from the bulk crystal, with two sheets of tetrahedra. Its lowest layers are held at the bulk's places, and their cut bonds are capped with H. Its top was annealed with the learned potential PET-MAD-S 1.6, and r²SCAN+rVV10 then chose among several forms. Here its cell has 67 O, 32 Si, 21 H, Al and 2 C in all, on 1.63 nm², which makes 0.61 of the added species per nm².", "definition": "A binding energy is the energy that takes one electron out of that atom's core shell, with the other electrons relaxed and the nuclei held, as in the main line of an X-ray photoelectron spectrum (XPS). It counts from the clean face's vacuum level, with the substrate's own lines held where they are on the clean face, as spectra are aligned in practice. A measured spectrum counts from the sample's Fermi level, and so lies several eV lower, so it's the distances between the lines here, the substrate's included, that compare with one. A shift is this line less the other, so that a positive one is a higher binding energy. Its initial-state part is the change in the depth of the shell's Kohn–Sham level without a hole, and its final-state part is the rest, which is negative where the hole is better screened. Satellites, multiplets and vibrations are left out.", "method": "Plane-wave PAW DFT in VASP 6.6.1, in r²SCAN, HSE06 and PBEsol, all on that one structure, with a cutoff of 450 eV, real-space projectors, Gaussian smearing of 0.05 eV, the Γ point, and the Coulomb kernel cut off across the vacuum. The PAW files are O, Si_GW, H, Al_GW and C. Each energy is the difference of two self-consistent total energies, with and without the hole (ΔSCF). The hole is spherical and has no spin, and the rest of the core is frozen. The runs have no spin. The electron leaves the slab. Our own classical correction turns the thin slab, with a hole in every cell, into a thick solid with one hole. It treats the hole as a charge in a layered dielectric (after Komsa and Pasquarello, Phys. Rev. Lett. 110, 095505, 2013), whose permittivity is the slab's own answer to a field in r²SCAN. With a hole the bands' fillings are held, with few or no empty bands, so VASP's warnings of too few bands and of their order are expected. The energy is minimised until a step gains under 3 meV, or for at most 16 steps (twice, if those still gain over 30), in PBEsol from the ground state's orbitals, and then in each other functional from the last one's. That aims at the state which grows out of the ground state, though where the hole pulls an empty level down, electrons can drift into it. Charges are Bader's, from critic2, and count the hole's own. They're only a rough guide to a shift, since a hole makes its atom's basin swell, and the border between two atoms of one element moves easily. So a species' gain of Bader electrons overstates what the hole draws from the slab, most of all where its atom is bonded to the surface. A bond here is a distance within about 0.4 Å of the sum of two covalent radii. For H that is 0.3 Å, so a line's fragment may be named without an H that bridges to the surface.", "scale": "The calculation gives only differences, so each functional is made to match one measured line of each element, which no shift depends on: Al 2p3/2 at 72.7 eV from the Fermi level in aluminium (as given by Preobrajenski et al., 2021), with HSE06 made to match r²SCAN on AlCl3 gas instead; O 1s at 539.9 eV in H2O gas (as given by Ozaki et al., 2016); C 1s at 290.84 eV in CH4 gas (as given by Wang and Chong, 2025); Si 2p3/2 at 107.1 eV in SiH4 gas (our estimate from the 107.3 eV that Ozaki et al., 2016 give for Si 2p, which we take for the doublet's centre). ", "known_errors": "Our lab check was on OH, water and small molecules on oxides, half of them on TiO₂. r²SCAN missed 14 measured shifts between two lines of one element in one sample by 0.30 eV on average, or 11% of their mean size (HSE06 by 0.31 eV and PBEsol by 0.29 eV), and by 1.1 at most, and had the right sign in 14 of the 14 of 0.2 eV or more. It missed 4 distances between lines of unlike elements by 0.34 eV on average, or 0.16% (HSE06 by 0.26 eV and PBEsol by 0.53 eV), and by 0.5 at most. That met our own marks. It had no case like this one, with such a species on this sort of substrate, so these values' errors may be larger. The scale of Al is set in a metallic crystal, and carries over to other materials less well. On such scales r²SCAN's binding energies of gases were off from measurements by -0.1 to +0.1 eV for Sn, -1.2 to -0.3 eV for Ti, -1.1 to -0.3 eV for Cr, +0.3 to +0.4 eV for Fe and +0.2 to +0.9 eV for Co (at most 0.3%), and no other element was tested. A distance between such a line and another element's has that error too, and shifts between like compounds should be surer. On the molecules by which we chose the PAW files, r²SCAN's shifts differed on average from those of all-electron PySCF, whose whole core relaxes, by 0.15 eV for Al (6%; 6 molecules; 0.09 eV in the final-state part alone), 0.03 eV for O (2%; 8 molecules; 0.05 eV in the final-state part alone), 0.05 eV for C (1%; 10 molecules; 0.03 eV in the final-state part alone) and 0.18 eV for Si (7%; 6 molecules; 0.11 eV in the final-state part alone). In tests on a few insulators and semiconductors, a line moved by 0.03 eV on average and 0.16 at most with the holes twice as far apart, at the same coverage (21 holes, in PBEsol); by 0.03 eV on average and 0.10 at most with a thicker slab (9 holes, in PBEsol); by 0.01 eV on average and 0.08 at most with a finer k-mesh (15 holes, in PBEsol); by 0.03 eV on average and 0.13 at most with a cutoff of 600 eV and exact projectors (9 holes, in r²SCAN). Between our thin slabs of one compound, the distance of the substrate's own lines from each other varies by up to about 0.4 eV (0.7 in SrTiO₃). No shift of a surface species from a free molecule was checked against measurements, and such a one also has the error of the face's vacuum level. The lines are for this coverage, and include the field of the species in the other cells. In three PBEsol tests outside metals, a quarter of the coverage moved a line by 0.14 to 0.37 eV, or 14 to 27% of the species' change to the vacuum level. A line also depends on its structure: bonds 0.02 Å shorter moved one molecule's Hf 4f by 0.22 eV.", "substrate": {"about": "Its own lines are of a hole on one atom near the clean slab's middle, which is only 4 Å under its outermost atoms, moved by their initial-state shifts to the mean of that element's atoms there.", "binding_energy_eV": {"Si 2p3/2": {"r²SCAN": 108.64, "HSE06": 108.69, "PBEsol": 108.4}, "O 1s": {"r²SCAN": 537.97, "HSE06": 537.95, "PBEsol": 537.94}}, "electronic_permittivity_in_the_slab's_middle_in_r²SCAN": 2.2, "change_of_the_vacuum_level_from_the_clean_face's_in_r²SCAN_eV": 0.06}, "lines": [{"line": "Al 2p3/2", "atom": "Al1", "which_is": "Al in C2H6AlO3, bonded to 2 C, and to 2 O of the surface", "atoms_like_it_with_itself": 1, "bond_lengths_ang": {"C": [1.96, 2.04], "surface O": [1.74, 1.94]}, "height_over_the_clean_face's_outermost_heavy_atom_ang": 0.9, "binding_energy_eV": {"r²SCAN": 79.37, "HSE06": 79.32, "PBEsol": 79.25}, "shifts": [{"from": "free AlMe3's Al bonded to 3 C", "eV": {"r²SCAN": 0.03, "HSE06": 0.01, "PBEsol": -0.06}, "initial-state_part_in_r²SCAN_eV": 0.88, "final-state_part_in_r²SCAN_eV": -0.85}], "in_r²SCAN": {"bader_charge_without_and_with_the_hole_e": [2.38, 2.58], "species'_gain_of_bader_electrons_with_the_hole": 0.23, "correction_for_the_hole's_images_already_included_eV": 2.18}}, {"line": "O 1s", "atom": "O2", "which_is": "O in C2H6AlO3, bonded to H and O", "atoms_like_it_with_itself": 1, "bond_lengths_ang": {"H": [0.98], "O": [1.41]}, "hydrogen_bonds": ["accepted from O, 1.72 Å from the H", "donated to O, 1.93 Å from the H"], "height_over_the_clean_face's_outermost_heavy_atom_ang": 1.8, "doubt": "Its energy was slow to settle, probably as electrons drifted into a level that the hole pulls down. So every functional's value may include some or all of that transfer, and a measured line may be split, or lie higher. ", "binding_energy_eV": {"r²SCAN": 539.41, "HSE06": 539.56, "PBEsol": 539.39}, "shifts": [{"from": "the substrate's own line", "eV": {"r²SCAN": 1.43, "HSE06": 1.6, "PBEsol": 1.44}, "initial-state_part_in_r²SCAN_eV": 1.73, "final-state_part_in_r²SCAN_eV": -0.3}, {"from": "free O3's O bonded to O", "eV": {"r²SCAN": -2.34, "HSE06": -2.2, "PBEsol": -2.39}, "initial-state_part_in_r²SCAN_eV": -0.85, "final-state_part_in_r²SCAN_eV": -1.49}], "in_r²SCAN": {"bader_charge_without_and_with_the_hole_e": [-0.75, -0.49], "species'_gain_of_bader_electrons_with_the_hole": 0.13, "correction_for_the_hole's_images_already_included_eV": 2.23}}, {"line": "C 1s", "atom": "C3", "which_is": "C in C2H6AlO3, bonded to 3 H and Al", "atoms_like_it_with_itself": 1, "bond_lengths_ang": {"H": [1.09, 1.09, 1.1], "Al": [1.96]}, "height_over_the_clean_face's_outermost_heavy_atom_ang": 1.9, "binding_energy_eV": {"r²SCAN": 289.22, "HSE06": 289.26, "PBEsol": 289.32}, "shifts": [{"from": "free AlMe3's C bonded to 3 H and Al", "eV": {"r²SCAN": -0.23, "HSE06": -0.22, "PBEsol": -0.22}, "initial-state_part_in_r²SCAN_eV": 0.42, "final-state_part_in_r²SCAN_eV": -0.65}], "in_r²SCAN": {"bader_charge_without_and_with_the_hole_e": [-0.73, -1.36], "species'_gain_of_bader_electrons_with_the_hole": 0.09, "correction_for_the_hole's_images_already_included_eV": 2.25}}, {"line": "O 1s", "atom": "O4", "which_is": "O in C2H6AlO3, bonded to C and O", "atoms_like_it_with_itself": 1, "bond_lengths_ang": {"C": [1.41], "O": [1.52]}, "hydrogen_bonds": ["accepted from O, 1.73 Å from the H"], "height_over_the_clean_face's_outermost_heavy_atom_ang": 2.0, "doubt": "Its energy was slow to settle, probably as electrons drifted into a level that the hole pulls down. So every functional's value may include some or all of that transfer, and a measured line may be split, or lie higher. ", "binding_energy_eV": {"r²SCAN": 538.83, "HSE06": 539.06, "PBEsol": 538.86}, "shifts": [{"from": "the substrate's own line", "eV": {"r²SCAN": 0.86, "HSE06": 1.11, "PBEsol": 0.92}, "initial-state_part_in_r²SCAN_eV": 1.51, "final-state_part_in_r²SCAN_eV": -0.65}, {"from": "free O3's O bonded to O", "eV": {"r²SCAN": -2.92, "HSE06": -2.69, "PBEsol": -2.91}, "initial-state_part_in_r²SCAN_eV": -1.07, "final-state_part_in_r²SCAN_eV": -1.85}], "in_r²SCAN": {"bader_charge_without_and_with_the_hole_e": [-0.67, -0.41], "species'_gain_of_bader_electrons_with_the_hole": 0.14, "correction_for_the_hole's_images_already_included_eV": 2.25}}, {"line": "O 1s", "atom": "O5", "which_is": "O in C2H6AlO3, bonded to 2 O", "atoms_like_it_with_itself": 1, "bond_lengths_ang": {"O": [1.41, 1.52]}, "height_over_the_clean_face's_outermost_heavy_atom_ang": 2.7, "doubt": "Its energy was slow to settle, probably as electrons drifted into a level that the hole pulls down. So every functional's value may include some or all of that transfer, and a measured line may be split, or lie higher. ", "binding_energy_eV": {"r²SCAN": 539.42, "HSE06": 539.63, "PBEsol": 539.45}, "shifts": [{"from": "the substrate's own line", "eV": {"r²SCAN": 1.44, "HSE06": 1.68, "PBEsol": 1.5}, "initial-state_part_in_r²SCAN_eV": 2.5, "final-state_part_in_r²SCAN_eV": -1.06}, {"from": "free O3's O bonded to 2 O", "eV": {"r²SCAN": -7.88, "HSE06": -7.89, "PBEsol": -7.81}, "initial-state_part_in_r²SCAN_eV": -5.09, "final-state_part_in_r²SCAN_eV": -2.79}], "in_r²SCAN": {"bader_charge_without_and_with_the_hole_e": [-0.06, -0.01], "species'_gain_of_bader_electrons_with_the_hole": 0.15, "correction_for_the_hole's_images_already_included_eV": 2.25}}, {"line": "C 1s", "atom": "C6", "which_is": "C in C2H6AlO3, bonded to 2 H, O and Al", "atoms_like_it_with_itself": 1, "bond_lengths_ang": {"H": [1.09, 1.09], "O": [1.41], "Al": [2.04]}, "height_over_the_clean_face's_outermost_heavy_atom_ang": 2.0, "binding_energy_eV": {"r²SCAN": 290.54, "HSE06": 290.61, "PBEsol": 290.6}, "shifts": [{"from": "free AlMe3's C bonded to 3 H and Al", "eV": {"r²SCAN": 1.08, "HSE06": 1.13, "PBEsol": 1.05}, "initial-state_part_in_r²SCAN_eV": 1.91, "final-state_part_in_r²SCAN_eV": -0.83}], "in_r²SCAN": {"bader_charge_without_and_with_the_hole_e": [-0.12, -0.75], "species'_gain_of_bader_electrons_with_the_hole": 0.11, "correction_for_the_hole's_images_already_included_eV": 2.26}}, {"line": "O 1s", "atom": "O7", "which_is": "surface O bonded to H and Si, and to Al of the species", "atoms_like_it_with_itself": 1, "bond_lengths_ang": {"H": [0.99], "Si": [1.66], "species Al": [1.94]}, "hydrogen_bonds": ["donated to O, 1.73 Å from the H"], "height_over_the_clean_face's_outermost_heavy_atom_ang": 0.0, "binding_energy_eV": {"r²SCAN": 539.51, "HSE06": 539.51, "PBEsol": 539.41}, "shifts": [{"from": "the substrate's own line", "eV": {"r²SCAN": 1.54, "HSE06": 1.56, "PBEsol": 1.47}, "initial-state_part_in_r²SCAN_eV": 1.34, "final-state_part_in_r²SCAN_eV": 0.2}], "in_r²SCAN": {"bader_charge_without_and_with_the_hole_e": [-1.54, -0.91], "correction_for_the_hole's_images_already_included_eV": 2.09}}, {"line": "O 1s", "atom": "O8", "which_is": "surface O bonded to Si, and to Al of the species", "atoms_like_it_with_itself": 1, "bond_lengths_ang": {"Si": [1.59], "species Al": [1.74]}, "height_over_the_clean_face's_outermost_heavy_atom_ang": -0.3, "binding_energy_eV": {"r²SCAN": 536.82, "HSE06": 536.76, "PBEsol": 536.84}, "shifts": [{"from": "the substrate's own line", "eV": {"r²SCAN": -1.15, "HSE06": -1.19, "PBEsol": -1.1}, "initial-state_part_in_r²SCAN_eV": -0.99, "final-state_part_in_r²SCAN_eV": -0.16}], "in_r²SCAN": {"bader_charge_without_and_with_the_hole_e": [-1.63, -0.9], "correction_for_the_hole's_images_already_included_eV": 2.05}}], "agreement_of_the_functionals": {"shifts_whose_sign_they_agree_on": 10, "shifts_whose_sign_they_disagree_on": 0, "other_shifts_within_0.1_eV_of_zero_in_one_or_more": 1, "their_mean_span": "0.14 eV, or 7% of the shifts' mean size"}, "clean_face's_top_atoms'_binding_energies_in_r²SCAN_eV": ["O bonded to H and Si, 0.3 Å deep: 538.52", "O bonded to 2 Si, 1.3 Å deep: 538.13", "O bonded to 2 Si, 1.9 Å deep: 538.04", "O bonded to 2 Si, 2.9 Å deep: 537.98"], "structure": {"about": "In Å, with z along the outward normal. The atoms with lines are numbered, and the rest of the species and the slab's nearest atoms follow.", "cell_ang": [[12.857, 0.0, 0.0], [-2.052, 12.692, 0.0], [0.0, 0.0, 22.0]], "atoms": ["Al1 0.00 0.00 0.00", "O2 3.38 -3.32 0.83", "C3 -0.20 1.66 1.01", "O4 2.08 -1.33 1.03", "O5 2.91 -2.37 1.77", "C6 0.70 -1.59 1.06", "O7 1.70 0.20 -0.92", "O8 -1.24 -0.30 -1.18", "H 0.40 1.61 1.92", "H -1.23 1.87 1.35", "H 0.18 2.54 0.48", "H 0.34 -1.61 2.09", "H 0.46 -2.54 0.55", "H 4.20 -2.93 0.47", "H 2.28 -0.44 -0.44", "Si -1.66 -0.85 -2.62", "Si 2.08 0.87 -2.39", "H 2.38 -3.41 -0.57", "H -1.48 2.88 -0.36", "O 5.60 -3.06 -0.86", "H 5.81 -4.00 -0.82", "O 1.84 -3.22 -1.35", "O 0.76 1.72 -2.71", "O -0.89 -2.25 -2.90", "O -1.21 0.24 -3.75", "O 2.30 -0.31 -3.45", "O 3.37 1.82 -2.24", "O -3.24 -1.17 -2.84", "O -2.11 3.41 -0.87", "Si 5.82 -2.34 -2.31", "Si -0.46 1.67 -3.79", "O 4.46 -1.53 -2.65"]}, "run_times": ["the ground state of a slab in VASP, in PBEsol and then r²SCAN and then HSE06, with its answer to a field (123 atoms): 1,276 s on 16 vCPUs (AMD EPYC).", "a core hole of a slab in VASP, in PBEsol and then r²SCAN and then HSE06, 8 runs (123 atoms): 802 to 2,084 s each on 16 vCPUs (AMD EPYC, Intel Xeon)."]}